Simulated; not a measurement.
{"formula": "Ba3MnTa4O15", "space_group": "P4/mbm", "property": "orbital make-up of the electronic states", "method": {"name": "r²SCAN+U (U = 1.7 eV on Mn), with Löwdin's projections of the states", "program": "our DFT code", "known_error": "In our tests on eleven compounds of Cr to Ni, VASP's U, which acts on other orbitals than our DFT code's, gave the d states 1 to 9 points more of the valence edge, in one made the lowest empty state another band's, and moved the d states' centre up by up to 0.4 eV and the anion's p down by up to 0.6 in the five where those were compared, while another choice of orbitals often changes a share by 10 to 60% of itself."}, "notes": ["Our DFT code projects the states on free atoms' orbitals, made orthogonal by Löwdin's method, and our own script averages over energy, so counts and shares are approximate.", "A shell's centre is the mean energy of the middle 80% of its filled states, over all its element's atoms, and its marks are the means around their 10% and 90% points. Its count includes its share of the bonds, so a formally empty shell has one too.", "What a shell has below the lowest energy that is counted, as in the 2s bands of N, O and F, is left out, so its count can be short.", "Energies are from the valence-band top, and states are counted down to −12 eV, or −17 for Ba 5p. A shell may have gaps between its marks, so its centre is a mean and needn't be a level. Weight in a distant band can pull a mark far out, and the centre too.", "The U lowers the filled states of the shell that it acts on and raises the empty ones, so these figures depend on its size.", "The shares of the highest filled and the lowest empty state are means over any states that are degenerate with them. Those within 0.3 eV can differ, since a flatter band nearby can outweigh that state.", "The rest of the states lies in shells that aren't named, such as most elements' outer s, or in no orbital, as between the atoms. Most metals' empty p shells aren't projected on, so their neighbours' counts and shares take in part of that weight.", "The empty d shell of Ba is projected on for the shares, and not for the counts.", "The d shell of Ba is wide enough to take in part of the neighbours' states, so its weight in the filled states can be too high.", "These states are calculated without spin–orbit coupling, which would split Ba 5p and Ta 5d.", "The remaining notes are on the crystal's structure and ground state.", "In our tests on oxides, the gap in r²SCAN with a U missed measured ones by 0.5 eV on average, and was about as often too wide as too narrow.", "r²SCAN+U can choose the wrong magnetic order, or give one to a crystal that really has none."], "structure": {"cell": {"a": 12.502, "c": 3.948}, "sites": [["Ba", "2a", 0, 0, 0], ["Ba", "4g", 0.1599, 0.6599, 0], ["Mn", "2c", 0, 0.5, 0.5], ["Ta", "8j", 0.0736, 0.2184, 0.5], ["O", "2d", 0, 0.5, 0], ["O", "4h", 0.2808, 0.7808, 0.5], ["O", "8i", 0.0763, 0.2081, 0], ["O", "8j", 0.004, 0.6506, 0.5], ["O", "8j", 0.0683, 0.8569, 0.5]], "relaxed_in": "r²SCAN+U (U = 1.7 eV on Mn)", "starting_structure": "a calculated one from the Open Quantum Materials Database"}, "values": {"filled_shells": {"Ba 5p": {"electrons_per_atom": 5.9, "centre_eV": -11.11, "lower_mark_eV": -11.5, "upper_mark_eV": -9.3}, "Mn 3d": {"electrons_per_atom": 4.8, "centre_eV": -4.32, "lower_mark_eV": -5.8, "upper_mark_eV": -1.5}, "Ta 5d": {"electrons_per_atom": 2.3, "centre_eV": -4.49, "lower_mark_eV": -6.0, "upper_mark_eV": -2.7}, "O 2p": {"electrons_per_atom": 5.0, "centre_eV": -3.01, "lower_mark_eV": -5.5, "upper_mark_eV": -1.1}}, "shares_within_0.3_eV_of_the_valence_band_top_percent": {"O 2p": 91, "Mn 3d": 6, "Ba 5d": 1, "Ta 5d": 1, "the rest": 1}, "shares_within_0.3_eV_of_the_conduction_band_bottom_percent": {"Mn 3d": 67, "O 2p": 20, "Ta 5d": 3, "the rest": 9}, "shares_of_the_highest_filled_state_percent": {"O 2p": 91, "Mn 3d": 7, "Ta 5d": 1, "the rest": 1}, "shares_of_the_lowest_empty_state_percent": {"Mn 3d": 71, "O 2p": 16, "Ta 5d": 3, "the rest": 10}}, "ground_state": {"method": "r²SCAN+U", "program": "our DFT code", "energy_above_hull_meV_per_atom": 24, "magnetic_order": "antiferromagnetic"}, "notes_on_the_results": {"notes": ["The highest energy at which Ba 5p holds most of the states is −10.52 eV, and the next band begins 4.05 eV above that."]}, "run_times": {"this_property": ["Our DFT code, r²SCAN+U single point with density of states, 2 runs (92 atoms, 36 k-points, 175-point k-mesh for the density of states, spin-polarised): 5.8 to 6.4 min each on 32 vCPUs (Intel Xeon).", "Of these, the runs added for the analysis of the shells (methods run: r²SCAN+U) used 3.4 vCPU-hours.", "Of these, the runs added for the analysis of the band edges (methods run: r²SCAN+U) used 3.1 vCPU-hours.", "A calculation may also rest on runs that weren't added for it."]}}